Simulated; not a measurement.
{"formula": "V6PtSn", "space_group": "Pm-3", "property": "magnetic ground state among collinear orders", "method": {"name": "r²SCAN", "program": "dft", "known_error": "On metals of V to Ni other than oxides and halides in our tests, it told rightly whether a magnet has a net moment or is an antiferromagnet in 82 of 96, made strong magnets' net moments 14% too large on average, and gave moments to 13 of 22 that have no magnetic order. Its competing phases and elements may have used any of our builds. Put on one zero, their energies agreed within 0.13 meV per atom in nine of ten, but about one magnetic run in fifty ended in another state."}, "notes": ["The moments are spins alone, and a site's is that within a sphere whose radius is about 0.4 of its atom's shortest bond.", "The values with spin–orbit coupling rest on a further run, with no atom moved and the spins started along c. All the others leave it out.", "Plain r²SCAN's moments in the antiferromagnetic metals that we tested were about right where the measured ones are large, but 1 to 2 μB too high where those are about 2 μB or less. Plain r²SCAN also gives moments, small or large, to many metals that have no magnetic order."], "caution": "Some of these results are doubtful; see the notes after them.", "values": {"magnetic_order": "antiferromagnetic", "kind_of_order_is_decided_in_this_method": true, "net_moment_μB_per_formula_unit": 0.0, "site_moments_μB": {"V": [0.88, -0.88]}, "with_spin_orbit": {"sizes_of_spin_moments_μB": {"V": 0.87}}, "without_it_on_the_same_k_points": {"sizes_of_spin_moments_μB": {"V": 0.88}}, "list_of_orders": [{"order": "the ground state's order (spins opposed in all of the V–V pairs at 2.33 Å and half at 2.98 Å)", "energy_meV_per_magnetic_atom": -8.0}, {"order": "spins opposed in 2/3 of the V–V pairs at 2.33 Å and 1/3 at 2.98 Å (0.2 to 0.7 μB on V)", "energy_meV_per_magnetic_atom": -2.4}, {"order": "spins opposed in all of the V–V pairs at 2.33 Å (0.7 μB on only 1/3 of the V)", "energy_meV_per_magnetic_atom": -2.0}, {"order": "no moments", "energy_meV_per_magnetic_atom": 0}]}, "structure": {"cell": {"a": 4.888}, "sites": [["V", "6f", 0.2411, 0, 0.5], ["Pt", "1a", 0, 0, 0], ["Sn", "1b", 0.5, 0.5, 0.5]], "relaxed_in": "r²SCAN", "starting_structure": "a calculated one from the Open Quantum Materials Database"}, "ground_state": {"method": "r²SCAN", "program": "dft", "energy_above_hull_meV_per_atom": 65}, "notes_on_the_results": {"notes": ["By their coarse meshes of k-points, the list's energies can be several meV off.", "Spins are opposed in all of the V–V pairs at 2.36 Å and in all at 2.53 Å. The spins form alternating (111) layers, 1.5 Å apart. DFT often gives a metal weak moments that the real one lacks, so this one's may not be real.", "This is the lowest state found from 11 collinear starts. The list's distances and energies, per V, are from rougher runs with fewer k-points, on the structure relaxed from parallel spins. With the two compared states relaxed and with the full k-points, this state lies 12.8 meV per V below the state without moments.", "In its magnetic order, a distortion strains the crystal by up to 0.8% and shifts atoms by up to 0.02 Å, which is averaged out in the structure that is given."]}}